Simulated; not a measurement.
{"formula": "SrMgPdSn2", "space_group": "P4/nmm", "property": "electric field gradients and quadrupole couplings", "method": {"name": "r²SCAN", "program": "our DFT code", "known_error": "In our tests on 74 crystals, 83 quadrupole couplings of various elements lay typically 10% from the measured ones, and within 25% four times in five, though small ones can be far off."}, "notes": ["The gradients are for atoms at rest. Vzz is the tensor's principal value of largest size. A coupling is the size of eQVzz/h, for the isotope's tabulated quadrupole moment Q (Stone, IAEA, INDC(NDS)-0833, 2021). A site's number counts its element's sites in the structure's order.", "Spin–orbit coupling is left out, which can move the gradients at and beside Sn. In our tests it moved some heavy elements' by next to nothing, and Bi's in Bi₂Se₃ by over half.", "The gradient at Pd is what is left of large parts that cancel. In our repeats of gradients over 0.3 × 10²¹ V/m² that passed our other checks, our DFT code's and VASP's sizes differed by over a quarter at 3 of 36 sites of Pd and 12 of 55 of Pt."], "caution": "Some of these results are doubtful; see the notes after them.", "structure": {"origin_choice": 2, "cell": {"a": 4.652, "c": 11.728}, "sites": [["Sr", "2c", 0.25, 0.25, 0.2649], ["Mg", "2a", 0.75, 0.25, 0], ["Pd", "2c", 0.25, 0.25, 0.6194], ["Sn", "2b", 0.75, 0.25, 0.5], ["Sn", "2c", 0.25, 0.25, 0.8466]], "relaxed_in": "r²SCAN", "starting_structure": "a calculated one from the Open Quantum Materials Database"}, "values": {"sites": {"Sr": {"Vzz_1e21_V_per_m2": 3.88, "asymmetry": 0.0, "isotope": "87Sr", "quadrupole_coupling_size_MHz": 28.6, "highest_NQR_line_MHz": 4.77}, "Mg": {"Vzz_1e21_V_per_m2": -0.44, "asymmetry": 0.0, "Vzz_axis": "along c", "isotope": "25Mg", "quadrupole_coupling_size_MHz": 2.11, "highest_NQR_line_MHz": 0.633}, "Pd": {"Vzz_1e21_V_per_m2": -2.91, "asymmetry": 0.0, "isotope": "105Pd", "quadrupole_coupling_size_MHz": 46.4, "highest_NQR_line_MHz": 13.9}, "Sn1": {"Vzz_1e21_V_per_m2": -11.4, "asymmetry": 0.0}, "Sn2": {"Vzz_1e21_V_per_m2": 1.87, "asymmetry": 0.0}}}, "ground_state": {"method": "r²SCAN", "program": "our DFT code", "energy_above_hull_meV_per_atom": 8, "magnetic_order": "none"}, "notes_on_the_results": {"notes": ["At Sr, Pd, Sn1 and Sn2, a coarser mesh of k-points may change the gradient by up to a quarter, or by 0.04 × 10²¹ V/m² where it is small."]}, "run_times": {"this_property": ["Our DFT code, r²SCAN single point with electric field gradients, 2 runs (10 atoms): 9 s (726 k-points) and 18 s (1,568 k-points) on 16 vCPUs (AMD EPYC)."]}}